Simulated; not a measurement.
{"formula": "Y3Mn3S8", "space_group": "R-3m", "property": "magnetic ground state among collinear orders", "method": {"name": "r²SCAN", "program": "dft", "known_error": "On metals of V to Ni other than oxides and halides in our tests, it told rightly whether a magnet has a net moment or is an antiferromagnet in 82 of 96, made strong magnets' net moments 14% too large on average, and gave moments to 13 of 22 that have no magnetic order. Its competing phases and elements may have used any of our builds. Put on one zero, their energies agreed within 0.13 meV per atom in nine of ten, but about one magnetic run in fifty ended in another state."}, "notes": ["The moments are spins alone, and a site's is that within a sphere whose radius is about 0.4 of its atom's shortest bond.", "A label such as Mn1 counts that element's sites, in the structure's order.", "The polarisation is averaged over about 0.1 eV.", "Without a U, r²SCAN can turn an insulating sulfide or selenide with moments into a metal, as r²SCAN did GaV₄S₈ in our tests, though most such metals had no gap in HSE06 either.", "r²SCAN can give a metal moments that are too large, or that the real one lacks, and can choose the wrong order."], "caution": "Some of these results are doubtful; see the notes after them.", "values": {"magnetic_order": "ferromagnetic", "kind_of_order_is_decided_in_this_method": false, "net_moment_μB_per_formula_unit": 14.0, "magnetisation_T": 0.51, "site_moments_μB": {"Y": 0.03, "Mn1": 4.06, "Mn2": 4.21}, "spin_polarisation_at_fermi_level_percent": 100, "whole_band_gap_of_the_insulating_spin_eV": 2.38, "list_of_orders": [{"order": "parallel spins", "energy_meV_per_magnetic_atom": 0}, {"order": "spins opposed in none of the Mn1–Mn2 pairs at 4.55 Å and all of the Mn2–Mn2 pairs at 4.60 Å", "energy_meV_per_magnetic_atom": 3.7}, {"order": "spins opposed in half of the Mn1–Mn2 pairs at 4.55 Å and all of the Mn2–Mn2 pairs at 4.60 Å", "energy_meV_per_magnetic_atom": 8.5}, {"order": "spins opposed in all of the Mn1–Mn2 pairs at 4.55 Å and none of the Mn2–Mn2 pairs at 4.60 Å", "energy_meV_per_magnetic_atom": 28}]}, "structure": {"cell": {"a": 7.751, "c": 18.609}, "sites": [["Y", "9d", 0.5, 0, 0.5], ["Mn", "3a", 0, 0, 0], ["Mn", "6c", 0, 0, 0.3764], ["S", "6c", 0, 0, 0.2473], ["S", "18h", 0.1574, 0.8426, 0.0783]], "relaxed_in": "r²SCAN", "starting_structure": "a calculated one from the Alexandria database"}, "ground_state": {"method": "r²SCAN", "program": "dft", "energy_above_hull_meV_per_atom": 67}, "notes_on_the_results": {"notes": ["By their coarse meshes of k-points, the list's energies can be several meV off.", "The magnetic order is undecided, since the lowest states are too close to rank with confidence. One of them has opposed spins and no net moment, and the values are for another.", "This is the lowest state found from 12 collinear starts. The list's distances and energies, per Mn, are from rougher runs with fewer k-points, on the structure relaxed from parallel spins. With the full k-points, and relaxed only where that promised a gain, the best other state lies 3.6 meV per Mn higher. The list leaves out further states, from +9.9 up.", "It is a half-metal, with its gap in the minority spin."]}}